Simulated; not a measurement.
{"material": "amorphous Ge₂₅Si₈Se₅₃Te₁₄", "nominal_atomic_percent": {"Ge": 25.0, "Se": 53.0, "Si": 8.0, "Te": 14.0}, "how_its_cells_were_made": "A learned potential (a NEP) cooled 6 melts of about 100 atoms (starting temperature 1200 K) at 0.7 K/ps, under 0.3 GPa, and another, PET-MAD, annealed them. VASP, in r²SCAN+rVV10 without spin, then relaxed each glass's atoms and volume at 0 K. The melts were cooled under a load, which was chosen to bring six trial glasses near their measured densities. So fast a quench leaves more disorder than a real glass has, and the composition may really crystallise or unmix.", "cell": "Number 2 of 6. One cell's values scatter about the glass's.", "atoms_in_the_cell": {"Ge": 25, "Se": 53, "Si": 8, "Te": 14}, "structure": {"method": "A learned potential's quench, last relaxed in r²SCAN+rVV10 by our DFT code.", "cubic_cell_side_angstrom": 14.543, "positions_angstrom": {"Ge": [[9.62, 5.6, 11.5], [14.26, 9.46, 3.77], [8.77, 2.72, 13.32], [11.11, 10.85, 3.01], [9.64, 13.62, 13.37], [1.36, 2.93, 8.43], [13.62, 10.78, 10.05], [1.02, 8.28, 11.04], [4.91, 8.91, 12.42], [5.28, 7.21, 6.33], [13.12, 2.85, 6.71], [2.66, 9.39, 4.88], [8.6, 6.15, 13.8], [3.14, 12.61, 12.72], [5.69, 4.25, 14.09], [3.51, 7.22, 9.61], [7.71, 13.17, 7.06], [10.93, 6.22, 8.1], [8.68, 5.26, 4.83], [4.48, 14.42, 7.94], [10.41, 12.83, 9.82], [7.96, 11.75, 1.54], [2.49, 6.26, 1.07], [2.01, 0.43, 0.22], [3.76, 1.15, 10.78]], "Se": [[0.1, 1.36, 13.65], [4.31, 14.41, 5.58], [8.79, 13.93, 11.15], [8.07, 8.81, 10.94], [14.14, 8.65, 9.17], [11.7, 2.15, 1.44], [8.73, 11.49, 13.86], [9.14, 3.05, 3.92], [6.96, 11.61, 5.42], [13.24, 8.29, 1.98], [9.69, 12.04, 7.68], [5.91, 2.93, 1.49], [4.32, 12.06, 2.92], [3.26, 11.04, 6.48], [4.92, 11.01, 13.75], [8.49, 0.72, 0.05], [10.81, 2.7, 7.46], [11.39, 0.14, 4.91], [6.74, 3.28, 12.18], [6.94, 9.64, 1.94], [6.67, 8.66, 7.64], [6.22, 13.12, 8.89], [1.71, 10.47, 2.99], [3.11, 9.47, 10.46], [12.75, 11.06, 4.73], [3.14, 6.87, 7.32], [3.89, 0.61, 13.34], [3.36, 5.08, 3.07], [8.57, 5.46, 9.24], [6.28, 6.56, 14.17], [13.84, 14.14, 2.44], [3.25, 4.23, 14.05], [3.22, 3.15, 6.91], [9.12, 4.23, 0.55], [12.03, 13.67, 13.49], [7.82, 0.79, 6.0], [10.49, 8.66, 7.96], [0.72, 8.14, 5.49], [1.82, 12.65, 0.35], [9.89, 7.89, 0.2], [1.92, 2.77, 10.71], [1.82, 6.05, 10.81], [10.09, 8.9, 3.87], [4.65, 8.2, 4.25], [2.36, 1.59, 2.32], [7.61, 6.37, 2.96], [13.45, 3.21, 4.36], [11.18, 10.76, 11.07], [0.09, 1.13, 7.48], [5.47, 6.14, 10.34], [9.65, 12.7, 2.92], [10.69, 6.07, 5.62], [11.43, 7.16, 11.27]], "Si": [[4.77, 12.22, 5.18], [10.25, 8.81, 10.16], [12.61, 1.33, 3.38], [9.87, 1.71, 5.64], [13.03, 0.55, 0.5], [7.17, 7.33, 9.41], [8.73, 8.22, 2.2], [3.65, 3.33, 1.67]], "Te": [[13.41, 12.22, 7.95], [3.5, 8.89, 0.13], [10.64, 3.16, 11.58], [5.09, 2.4, 8.41], [0.18, 5.04, 1.26], [14.12, 4.82, 8.08], [13.77, 5.78, 13.35], [14.3, 8.58, 13.24], [0.26, 11.6, 12.13], [2.45, 13.74, 9.32], [12.45, 10.46, 0.85], [12.52, 14.27, 9.5], [6.1, 13.56, 1.91], [6.45, 4.87, 6.17]]}}, "density": {"method": "The volume that VASP's r²SCAN+rVV10 gave after the learned potential's quench.", "known_error": "It was about 4% under the measured density in 32 chalcogenide glasses and films.", "g_per_cm3": 4.33}, "thermal_conductivity": {"method": "Calculated by the harmonic theory of Allen and Feldman, in r²SCAN+rVV10 without spin, by our plane-wave PAW DFT code. That relaxed the cell's atoms again at its volume, to 0.003 eV/Å, and found its force constants by perturbation theory, at 300 eV and Γ. They were interpolated to 4×4×4 wavevectors, with the long-ranged forces of the Born charges. A mode's diffusivity sums its couplings to the others by the heat flux, and we gave that sum's delta function a Gaussian's standard deviation of 0.4 meV, which is four spacings of the lower half of the modes. The modes have Bose–Einstein statistics, and the structure is frozen at every temperature. Anharmonicity, the long free paths of sound waves, any electrons' heat and a film's interfaces are left out.", "known_error": "It usually reads low, and it failed its check on changes. For about 35 chalcogenide glasses and films at room temperature, it gave a median of about 0.75 of the measured value, and 0.6 to 1.15 for eight in ten. Most bulk selenides read about 0.7, as did Ge₂Sb₂Te₅, the best-measured film, while one laboratory's films and two Te-rich glasses mostly read high. It followed the changes among bulk Ge–Ga–Se glasses, but among like tellurides it did worse than assuming none. Other temperatures are unchecked, and many such glasses soften or crystallise below 600 K.", "at_300_k_w_per_m_k": 0.147, "along_x_y_and_z_at_300_k_w_per_m_k": [0.17, 0.145, 0.125], "by_temperature_w_per_m_k": {"100 K": 0.132, "150 K": 0.14, "200 K": 0.144, "250 K": 0.146, "300 K": 0.147, "400 K": 0.148, "500 K": 0.149, "600 K": 0.149}}, "dielectric_response": {"method": "Perturbation theory in r²SCAN+rVV10 by our DFT code, on one shifted k-point, with the ions' part from the harmonic modes at Γ. One soft mode can dominate that part in a cell.", "known_error": "These weren't checked against measurements, and defect levels in a quenched cell's gap can inflate them. In 99 chalcogenide cells the electronic constant was a median 6% above that of a method in VASP, and the static one 9%.", "electronic_dielectric_constant": 7.47, "static_dielectric_constant": 11.1, "mean_born_charges_e": {"Ge": 2.33, "Se": -1.35, "Si": 2.5, "Te": -0.47}}, "run_times": ["r²SCAN+rVV10 relaxation, perturbation theory with a field and Allen–Feldman sums in our DFT code (100 atoms): 1,176 s on 16 vCPUs (AMD EPYC)."]}